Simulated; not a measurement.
{"formula": "MoO3", "space_group": "R3c", "property": "surface energy and band edges", "of": {"face": "(0 1 -1 2)", "terminations": ["O, with Mo at 0.46 Å beneath it as cut", "O, with O at 1.62 Å and Mo at 1.70 Å beneath it as cut"]}, "method": {"name": "r²SCAN on a slab", "program": "dft"}, "notes": ["The cut breaks 7.0 Mo–O (2.14 Å) bonds per nm², for the two new faces together.", "The slab's two sides differ, so its energy and stress are their means, and any pair of numbers is in the order of the terminations.", "The slab is bare and stoichiometric. A learned potential (PET-OMat) chose its cut.", "The remaining notes are on the crystal's structure and ground state.", "The gap in r²SCAN is typically 20 to 30% too narrow, by our tests."], "caution": "Some of these results are doubtful; see the notes after them.", "values": {"mean_surface_energy_J_per_m2": null, "ionisation_energy_eV": null, "electron_affinity_eV": null}, "structure": {"cell": {"a": 5.266, "c": 13.459}, "sites": [["Mo", "6a", 0, 0, 0], ["O", "18b", 0.0002, 0.4286, 0.2747]], "relaxed_in": "r²SCAN", "starting_structure": "a calculated one from the Alexandria database", "slab": {"atoms": 80, "thickness_A": 18.9, "surface_cell": {"a": 5.42, "b": 10.53, "gamma": 90.0}}}, "ground_state": {"method": "r²SCAN", "program": "dft", "energy_above_hull_meV_per_atom": 14, "magnetic_order": "none"}, "notes_on_the_results": {"notes": ["As cut, the slab has an electric field inside, from a polar cut or from charge that passes between its sides, and it wasn't relaxed. Another termination of this face needn't have one. Such a field tilts a slab's levels, and makes its energy depend on its thickness. So its figures are unreliable, and none is given as a value.", "The remaining notes are on the crystal's structure and ground state.", "The crystal's relaxation began in space group Cc with 8 atoms in the primitive cell, and ended within 0.03 Å of the higher symmetry of space group R3c.", "The crystal lies 14 meV per atom above another structure of this formula, one from the Materials Project in space group P2_1/c."], "on_the_method": {"known_error": "None applies, since it gives no value."}}, "run_times": {"this_property": ["The learned potential PET-OMat, first guess at the structure, which DFT may not use (8 atoms): 9 s on 4 vCPUs (Intel Xeon).", "The learned potential PET-OMat, screening and relaxations of candidate slabs, 5 runs (at most 128 atoms): from 1.8 min (1 face) to 10 min (12 faces) on 16 vCPUs, summing to 22 min.", "r²SCAN single point, 19 runs: from 20 s (48 atoms, 12 k-points, cell with vacuum) to 4.9 min (80 atoms, 60 k-points, cell with vacuum) on 16 vCPUs (AMD EPYC), summing to 31 min.", "r²SCAN single point, 10 runs: from 11 s (8 atoms, 132 k-points) to 43 s (32 atoms, 12 k-points, cell with vacuum) on 4 vCPUs (AMD EPYC), summing to 3.8 min.", "r²SCAN relaxation in a fixed cell, 4 runs (9 k-points, cell with vacuum): from 18 s (32 atoms, 8 steps) to 47 s (48 atoms, 8 steps) on 16 vCPUs, summing to 2.1 min.", "r²SCAN single point with band energies, 2 runs (48 atoms, 12 k-points, bands at 29 k-points, cell with vacuum): 48 to 56 s each on 16 vCPUs (AMD EPYC).", "r²SCAN single point with band energies, 2 runs (8 atoms, bands at 1 k-point): 6 s (4×4×4 k-mesh) and 7 s (100 k-points) on 4 vCPUs (AMD EPYC).", "HSE06 single point with band energies (8 atoms, 100 k-points, bands at 8 k-points): 22 s on 16 vCPUs (AMD EPYC).", "HSE06 single point, 2 runs (32 atoms, 6 k-points, cell with vacuum): 37 to 39 s each on 16 vCPUs (AMD EPYC).", "Together these used 16 vCPU-hours.", "These runs were for 8 cuts of its faces together."]}}